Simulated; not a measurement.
{"formula": "Tl2HgSiSe4", "space_group": "I-42m", "property": "Pockels effect", "method": {"name": "r²SCAN perturbation theory for χ⁽²⁾, the Raman tensors and the Born charges, and r²SCAN+rVV10 finite displacements for the vibrations at Γ, in a clamped cell at 0 K and at low optical frequency", "program": "The DFT code, with our own scripts for combining those by Veithen, Gonze and Ghosez's formula", "known_error": "In our tests on three crystals whose gaps in r²SCAN are under 1.5 eV, CdSe's r was 0.9 times the measured one, GaAs's 1.4 times, and CuCl's had the wrong sign."}, "notes": ["r is in Voigt's notation, with x, y and z along a, b and c. Symmetry gives the entries that aren't listed, and all change sign in the inverted crystal.", "Each largest value is over all polarisations of the light and directions of the field. The field's sense, which isn't given, is the one that makes r positive, and its parts' signs follow that.", "A field E changes the refractive index n by −n³rE/2.", "The values leave out spin–orbit coupling.", "The remaining notes are on the crystal's structure and ground state.", "Without spin–orbit coupling, a narrow gap in r²SCAN+rVV10 of a compound of Sb, Te, Hg or Tl can be too wide as well as too narrow.", "With spin–orbit coupling a gap in r²SCAN+rVV10 is usually too narrow, so it needn't be nearer the real one than the gap without."], "structure": {"cell": {"a": 7.969, "c": 6.744}, "sites": [["Tl", "4c", 0, 0.5, 0], ["Hg", "2a", 0, 0, 0], ["Si", "2b", 0, 0, 0.5], ["Se", "8i", 0.1627, 0.1627, 0.294]], "relaxed_in": "r²SCAN+rVV10", "starting_structure": "a calculated one from the Materials Project"}, "values": {"largest_r_pm_per_V": 3.69, "largest_n3r_pm_per_V": 96.1, "largest_n3r_over_the_permittivity_along_the_field_pm_per_V": 4.01, "of_the_largest_r": {"light_polarised": "at θ = 47° from z and φ = 45° from x", "field": "at θ = 77° from z and φ = 45° from x", "electrons_part_pm_per_V": -0.77, "ions_part_pm_per_V": 4.45, "clamped_permittivity_along_the_field": 24.0, "vibrations_that_give_most": [{"frequency_cm-1": 30, "part_pm_per_V": 2.46, "kinetic_energy": "53% on Tl, 33% on Hg and 12% on Se"}, {"frequency_cm-1": 58, "part_pm_per_V": 1.34, "kinetic_energy": "48% on Se and 46% on Tl"}, {"frequency_cm-1": 25, "part_pm_per_V": 0.63, "kinetic_energy": "55% on Tl and 38% on Hg"}]}, "r_pm_per_V": {"r41": -3.59, "r63": -1.62}, "electrons_parts_pm_per_V": {"r41": 0.69, "r63": 0.78}, "ions_parts_pm_per_V": {"r41": -4.28, "r63": -2.4}, "refractive_indices_for_light_polarised": {"across c": 2.874, "along c": 3.064}}, "ground_state": {"method": "r²SCAN+rVV10", "program": "dft", "energy_above_hull_meV_per_atom": 0, "magnetic_order": "none"}, "notes_on_the_results": {"notes": ["The electrons' response keeps r²SCAN's own gap, which is about 1.1 eV on its k-mesh, though a mesh can miss the band edges. The cell is clamped, as above its acoustic resonances, so the part that a piezoelectric strain adds is left out.", "An assumed error of 0.06 eV/Å² in the force constants could change the largest r by about 0.48 pm/V.", "The product n³r is largest for about the same light and field as r.", "The ratio of n³r to the clamped permittivity along the field is largest for about the same light and field as r.", "The tests that give the known error had no compound of Tl or Hg."]}, "run_times": {"this_property": ["r²SCAN DFPT Raman tensors and χ⁽²⁾ with their ground state (8 atoms, 4×4×4 k-mesh, 7×7×7 k-mesh for the density and further k-points of its own for the field's response): 2.8 min on 16 vCPUs (Intel Xeon).", "r²SCAN+rVV10 finite-difference Γ-point phonons with their ground state, 2 runs (8 atoms): 34 s (5×5×5 k-mesh) and 2.5 min (8×8×8 k-mesh) on 16 vCPUs (AMD EPYC).", "r²SCAN DFPT permittivity and Born charges with their ground state (8 atoms, 5×5×5 k-mesh, further k-points of its own for the field's response): 22 s on 16 vCPUs (AMD EPYC).", "Together these used 1.7 vCPU-hours."]}}